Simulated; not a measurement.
{"formula": "Na2SiO3", "space_group": "Cmc2_1", "property": "relaxed structure and ground state", "method": {"name": "revPBE", "program": "dft", "in_general": "The crystal is relaxed with density functional theory in a plane-wave PAW code, using revPBE, a GGA functional, with spin. DFT starts from a learned potential's guess (PET-MAD or PET-OMat) where that lies near the starting structure, and from the starting structure too where the guess goes far. A few collinear magnetic orders are tried wherever a moment survives, and the relaxation keeps the starting symmetry unless such an order lowers it. All this is at 0 K, for perfectly ordered crystals, without zero-point energy, spin–orbit coupling, a Hubbard U or long-range dispersion forces."}, "values": {"volume_Å3_per_atom": 13.8, "density_g_per_cm3": 2.45, "formation_energy_eV_per_atom": -2.226, "band_gap_eV": 3.92, "least_direct_gap_eV": 4.17, "magnetic_order": "none"}, "structure": {"cell": {"a": 10.743, "b": 6.234, "c": 4.945}, "sites": [["Na", "8b", 0.1646, 0.1613, 0], ["Si", "4a", 0, 0.3433, 0.4669], ["O", "4a", 0, 0.419, 0.1345], ["O", "8b", 0.1286, 0.2135, 0.5193]], "relaxed_in": "revPBE", "starting_structure": "a measured one from the Crystallography Open Database", "before_relaxation": {"space_group": "Cmc2_1", "cell": {"a": 10.43, "b": 6.02, "c": 4.81}, "sites": [["Na", "8b", 0.166, 0.161, 0], ["Si", "4a", 0, 0.334, 0.437], ["O", "4a", 0, 0.423, 0.105], ["O", "8b", 0.13, 0.214, 0.5]]}}, "measured": ["Measured at an unlisted temperature: a = 10.430 Å, b = 6.020 Å and c = 4.810 Å (Grund and Pizy, Acta Crystallographica 5, 837, 1952; COD 2310858). The relaxed volume is 9.7% larger. In the measured cell, the relaxed fractional coordinates put every atom within 0.09 Å of its measured place."], "notes_on_the_results": {"notes": ["Relaxed Na₂SiO₃: space group Cmc2_1, 12 atoms in the primitive cell, 13.80 Å³ per atom, 2.45 g/cm³", "Neighbours: Na has 5 O at 2.36 to 2.62 Å [distorted NaO₅ trigonal bipyramid]. Si has 4 O (2 at 1.62, 1 at 1.70 and 1 at 1.71 Å) [SiO₄ tetrahedron, angles 103 to 117°]. O1 has 2 Si at 1.70 and 1.71 Å (135° apart) and 2 Na at 2.48 Å. O2 has 1 Si at 1.62 Å and 4 Na at 2.36 to 2.62 Å. The shortest Na–Si distance is 3.12 Å, Si–Si 3.15 Å and Na–Na 3.19 Å.", "Formation energy: −2.226 eV per atom, from bcc Na (space group Im-3m), Si (space group Fd-3m) and O₂ molecules.", "Magnetism: no moments survive from a start with parallel spins.", "Band gap (revPBE): 3.92 eV, indirect, from the zone-boundary point k = (0, 0, 0.5) to Γ. The least direct gap is 4.17 eV, at Γ. Here k is in the reciprocal axes of the conventional cell."]}, "run_times": {"this_calculation": ["revPBE single point, 2 runs (12 atoms): 11 s (72 k-points, spin-polarised) and 19 s (252 k-points) on 4 vCPUs (Intel Xeon).", "revPBE relaxation (12 atoms, 72 k-points, 7 steps): 11 s on 4 vCPUs (Intel Xeon).", "revPBE single point with band energies, 4 runs (12 atoms, 75 k-points): from 6 s (bands at 4 k-points) to 29 s (bands at 87 k-points) on 4 vCPUs (Intel Xeon), summing to 57 s.", "Together these used 6.5 vCPU-minutes."]}}